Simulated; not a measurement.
{"formula": "Cr", "space_group": "Im-3m", "property": "relaxed structure and formation energy", "method": {"name": "r²SCAN", "program": "dft", "known_error": "On elements in our tests, it missed measured volumes by 1.5% on average. Its competing phases and elements may have used any of our builds. Put on one zero, their energies agreed within 0.13 meV per atom in nine of ten, but about one magnetic run in fifty ended in another state."}, "notes": ["The hull is built from a list of measured and predicted phases of these elements, in the same method. Most of those were relaxed by a learned potential and then loosely by DFT, which in a few left the potential's cell as it was.", "In our tests the cohesive energies of 22 transition metals missed by 0.4 eV per atom on average, and a compound carries its elements' errors in proportion.", "The states at the Fermi level are averaged over about 0.1 eV.", "r²SCAN can give a metal moments that are too large, or that the real one lacks, and can choose the wrong order.", "r²SCAN's large moments on Cr made several metals' volumes over 5% too large in our tests."], "caution": "Some of these results are doubtful; see the notes after them.", "values": {"formation_energy_eV_per_atom": 0.0, "energy_above_hull_meV_per_atom": 0, "cohesive_energy_eV_per_atom": 3.49, "band_gap_eV": 0.0, "states_at_fermi_level_per_eV_per_atom": 0.1, "unenhanced_sommerfeld_coefficient_mJ_per_K2_per_mol_of_atoms": 0.24, "density_g_per_cm3": 6.65, "volume_Å3_per_atom": 12.99, "magnetic_order": "antiferromagnetic", "kind_of_order_is_decided_in_this_method": true, "net_moment_μB_per_formula_unit": 0.0, "dimensions_of_bonding": 3, "is_polar": false, "nearest_neighbours_Å": {"Cr–Cr": 2.56}, "neighbours": {"Cr": "14 Cr (8 at 2.56 and 6 at 2.96 Å)"}}, "measured": ["Measured at an unlisted temperature: a = 2.884 Å (National Bureau of Standards (U.S.), Circular 539, 5, 1955; COD 5000220). The relaxed volume is 8.2% larger.", "The measured magnetic order is antiferromagnetic, an incommensurate spin-density wave (quoted by Böni et al., arXiv:1103.0161, 2011).", "The measured ordered moment of its Cr atoms is 0.62 μB (quoted by Pathak et al., arXiv:2611.08894, 2026).", "The measured Néel temperature is 311 K, on a single crystal (quoted by Osquiguil et al., arXiv:1212.1408, 2012).", "The measured slope of the bulk modulus with pressure is 4.74, in a third-order Birch–Murnaghan fit, at room temperature, by x-ray diffraction under pressure, on a powder (Anzellini et al., Scientific Reports, 2022).", "The measured isotropic shear modulus is 115 GPa (quoted by WebElements). In a magnet, the spins and their domains can soften a measured modulus.", "The measured isotropic Young's modulus is 280 GPa, on bulk chromium (quoted by Seghir and Arscott, Scientific Reports, 2015). In a magnet, the spins and their domains can soften a measured modulus.", "The measured isotropic Poisson's ratio is 0.21, at room temperature (quoted by Wikipedia).", "The measured longitudinal speed of sound is 6.61 km/s, at 293 K (quoted by Wikipedia).", "The measured transverse speed of sound is 4 km/s, at 293 K (quoted by Wikipedia).", "The measured Debye temperature is 630 K, in the low-temperature limit (quoted by Chen and Sundman, Acta Materialia, 2001).", "The measured melting point is 2180 K (quoted by Naplekov and Yanovsky, arXiv:2508.06308, 2025).", "Another published value of the melting point is 2134 K, by differential thermal analysis (Ioroi et al., Journal of Phase Equilibria and Diffusion, 2022).", "The measured heat capacity is 23.4 J/(K·mol of atoms), at 298 K, from a thermochemical table (quoted by the CRC Handbook of Chemistry and Physics, 2000).", "The measured standard entropy is 23.8 J/(K·mol of atoms), at 298 K, from a thermochemical table (quoted by the CRC Handbook of Chemistry and Physics, 2000).", "The measured linear thermal expansion is 5.1 × 10⁻⁶/K, in an anomaly at the antiferromagnetic transition, at 293 K, from a compilation of the literature, on a vacuum-annealed sample (assessed by Corruccini and Gniewek, NBS Monograph 29, 1961).", "The measured resistivity is 12.5 μΩ cm, at 293 K (quoted by Wikipedia).", "The measured Sommerfeld coefficient is about 1.3 mJ/K² per mole of formula units, from 1.8 to 10 K, from the specific heat (Galkin et al., Physica B: Condensed Matter, 2003).", "The measured work function is 4.5 ± 0.15 eV, at room temperature, by photoelectric yield, on a polycrystalline film (Eastman, Physical Review B, 1970).", "The measured formation enthalpy of a vacancy is 2 ± 0.2 eV, from 296 to 2,049 K, by positron annihilation (Smedskjaer et al., 1985).", "The measured elastic constants are C₁₁ = 350 GPa, C₁₂ = 67.8 GPa and C₄₄ = 100.8 GPa, at room temperature, on a single crystal (quoted by Yousefpour and Bhattacharya, arXiv:2612.09144, 2026). In a magnet, the spins and their domains can soften a measured modulus.", "A real order can be non-collinear, or repeat over a longer distance than any of the few arrangements that are calculated.", "An ordered moment that is measured by neutrons includes the orbital part, and in an antiferromagnet is lowered by zero-point fluctuations of the spins, while a calculated one is the spin within a sphere.", "Measured: Sommerfeld coefficient 1.47 mJ/(K²·mol of atoms) (low-temperature calorimetry).", "Measured: Sommerfeld coefficient 1.4 mJ/(K²·mol of atoms) (bcc).", "Measured: Sommerfeld coefficient 1.42 mJ/(K²·mol of atoms).", "Measured: band gap 0 eV (bcc, a metal, no gap).", "Measured: cohesive energy 4.12 eV per atom (sublimation energy).", "Measured: cohesive energy 4.11 eV per atom (sublimation energy).", "Measured: cohesive energy 4.12 eV per atom (298 K).", "Measured: density 7.19 g/cm³ (wrought metal).", "Measured: density 7200 kg/m³ (at STP).", "Measured: volume 11.99 Å³/atom (diffraction)."], "structure": {"cell": {"a": 2.961}, "sites": [["Cr", "2a", 0, 0, 0]], "relaxed_in": "r²SCAN", "before_relaxation": {"source": "a calculated one from the Open Quantum Materials Database", "space_group": "R-3m", "cell": {"a": 3.79, "c": 2.605}, "sites": [["Cr", "3a", 0, 0, 0]]}}, "notes_on_the_results": {"notes": ["DFT reaches this structure both by itself and after a learned potential has taken the relaxation's first steps. No distortion of lower symmetry was looked for, except any that an order of spins or orbitals brings, so the crystal may be unstable against one.", "The crystal's relaxation began in space group R-3m with 1 atom in the primitive cell, and ended within 0.03 Å of the higher symmetry of space group Im-3m.", "The formation energy is relative to antiferromagnetic bcc Cr.", "Learned potentials relaxed some other structures of this formula and put them higher, and DFT didn't calculate them, so one may still be lower.", "It has no gap, as the valence and conduction bands overlap, by at least 0.48 eV."]}, "run_times": {"relaxation_and_ground_state": ["The learned potential PET-OMat, first guess at the structure, which DFT may not use (1 atom): 8 s on 4 vCPUs (AMD EPYC).", "r²SCAN single point, 20 runs: from 2 s (1 atom, 18×18×18 k-mesh, light settings) to 12 s (2 atoms, 2,916 k-points, spin-polarised, light settings) on 4 vCPUs (Intel Xeon), summing to 1.7 min.", "r²SCAN relaxation, 8 runs: from 5 s (1 atom, 20×20×20 k-mesh, 5 steps) to 17 s (2 atoms, 4,394 k-points, spin-polarised, 8 steps) on 4 vCPUs (Intel Xeon), summing to 70 s.", "r²SCAN single point with band energies, 3 runs (2 atoms, 8,788 k-points, spin-polarised): from 7 s (bands at 6 k-points) to 13 s (bands at 819 k-points) on 4 vCPUs (Intel Xeon), summing to 33 s.", "Together these used 14 vCPU-minutes."]}}